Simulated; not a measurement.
{"formula": "YbPdGe", "space_group": "Imm2", "property": "orbital make-up of the electronic states", "method": {"name": "r²SCAN, with Löwdin's projections of the states", "program": "our DFT code", "known_error": "In our tests on 61 crystals, our DFT code and VASP agreed within 0.05 eV on a centre and 1 point on a share nine times in ten, but another choice of orbitals often changes a share by 10 to 60% of itself, and typically moves a centre by 0.1 eV, or by 0.3 for an early metal's d and 0.7 for a metal's p."}, "notes": ["Our DFT code projects the states on free atoms' orbitals, made orthogonal by Löwdin's method, and our own script averages over energy, so counts and shares are approximate.", "A shell's centre is the mean energy of the middle 80% of its filled states, over all its element's atoms, and its marks are the means around their 10% and 90% points. Its count includes its share of the bonds, so a formally empty shell has one too.", "Energies are from the Fermi level, and states are counted down to −12 eV, or −17 for Yb 5d, Ge 4s and Ge 4p. A shell may have gaps between its marks, so its centre is a mean and needn't be a level. Weight in a distant band can pull a mark far out, and the centre too.", "Densities of states are of both spins, and are converged to about 5%, except beside narrow peaks and in dips. Those at the Fermi level are averaged over about 0.1 eV, so beside a steep edge they take in its tail.", "The rest of the states lies in shells that aren't named, such as most elements' outer s, or in no orbital, as between the atoms. Most metals' empty p shells aren't projected on, so their neighbours' counts and shares take in part of that weight.", "The d shell of Yb is wide enough to take in part of the neighbours' states, so its weight in the filled states and at the Fermi level can be too high.", "These states are calculated without spin–orbit coupling, which would split Yb 4f.", "The remaining notes are on the crystal's structure and ground state.", "A real form can lie above another if it is made at high pressure or temperature. DFT can also misrank two forms, as r²SCAN puts rutile above anatase, and hcp Co above bcc.", "r²SCAN binds trivalent Yb too weakly, by about 0.6 eV for each Yb atom beyond its usual error, and divalent YbCl₂ by 0.4, in our tests against measurement. It also puts Yb's filled 4f levels too high, which narrows the gap of a compound of divalent Yb or closes it."], "caution": "The crystal's structure or ground state is in some doubt; see the notes after the results.", "structure": {"cell": {"a": 4.386, "b": 21.026, "c": 7.515}, "sites": [["Yb", "2a", 0, 0, 0], ["Yb", "2b", 0, 0.5, 0.0888], ["Yb", "4d", 0, 0.1652, 0.0912], ["Yb", "4d", 0, 0.3323, 1.0003], ["Pd", "4d", 0, 0.0711, 0.3794], ["Pd", "4d", 0, 0.2316, 0.7127], ["Pd", "4d", 0, 0.3962, 0.3774], ["Ge", "4d", 0, 0.0988, 0.7079], ["Ge", "4d", 0, 0.2669, 0.3846], ["Ge", "4d", 0, 0.4369, 0.7066]], "relaxed_in": "r²SCAN", "starting_structure": "a calculated one from the Materials Project"}, "values": {"filled_shells": {"Yb 5d": {"electrons_per_atom": 1.9, "centre_eV": -3.44, "lower_mark_eV": -9.1, "upper_mark_eV": -0.5}, "Yb 4f": {"electrons_per_atom": 13.6, "centre_eV": -0.47, "lower_mark_eV": -0.9, "upper_mark_eV": -0.2}, "Pd 4d": {"electrons_per_atom": 9.2, "centre_eV": -3.37, "lower_mark_eV": -4.5, "upper_mark_eV": -1.9}, "Ge 4s": {"electrons_per_atom": 1.2, "centre_eV": -8.77, "lower_mark_eV": -10.0, "upper_mark_eV": -3.9}, "Ge 4p": {"electrons_per_atom": 2.9, "centre_eV": -2.78, "lower_mark_eV": -4.9, "upper_mark_eV": -0.5}}, "states_at_the_fermi_level_per_eV_per_atom": 1.23, "mean_states_per_eV_per_atom_in_ranges_from_the_fermi_level": {"−1.5 to 0 eV": 3.54, "−0.3 to 0 eV": 3.95, "0 to 0.3 eV": 0.67, "0 to 1.5 eV": 0.38}, "shares_at_the_fermi_level_percent": {"Yb 4f": 65, "Ge 4p": 15, "Yb 5d": 10, "Pd 4d": 7, "Ge 4s": 1, "the rest": 2}, "states_at_the_fermi_level_per_eV_per_atom_of_its_element": {"Yb 5d": 0.38, "Yb 4f": 2.38, "Pd 4d": 0.25, "Ge 4s": 0.03, "Ge 4p": 0.55}}, "ground_state": {"method": "r²SCAN", "program": "our DFT code", "energy_above_hull_meV_per_atom": 8, "magnetic_order": "ferrimagnetic", "kind_of_order_is_decided_in_this_method": false}, "notes_on_the_results": {"notes": ["Within 1.5 eV of the Fermi level the density of states, per eV and atom and averaged over about 0.1 eV, is highest (10.76) at −0.35 eV. It stays above half of that from −0.47 to −0.23 eV. Within 1.5 eV of the Fermi level it is lowest (0.20) at +1.10 eV.", "The remaining notes are on the crystal's structure and ground state.", "The crystal lies 8 meV per atom above another structure of this formula, one built by analogy with a form of HoPdGe, in space group Pmmn.", "The magnetic order is undecided, since the lowest states are too close to rank with confidence. DFT often gives a metal weak moments that the real one lacks, so this one's may not be real.", "Spin–orbit coupling takes the ground state's density of states at the Fermi level from 1.23 to 2.50 per eV per atom. So large a change may come from a sharp peak, and is then unreliable.", "Spin–orbit coupling takes the ground state's largest spin moment from 0.33 to 0.15 μB."]}, "run_times": {"this_property": ["Our DFT code, r²SCAN single point with density of states, with its SCF unconverged (18 atoms, 8×8×8 k-mesh, 15×15×15 k-mesh for the density of states, spin-polarised): 19 min on 16 vCPUs (AMD EPYC).", "Our DFT code, r²SCAN single point with density of states (18 atoms, 8×8×8 k-mesh, 15×15×15 k-mesh for the density of states, spin-polarised): 52 min on 32 vCPUs (Intel Xeon).", "Together these used 33 vCPU-hours."]}}